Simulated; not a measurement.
{"formula": "YAs", "space_group": "Fm-3m", "property": "Seebeck coefficient against doping and temperature", "of": {"carriers": "holes"}, "method": {"name": "Boltzmann equation at a constant relaxation time, on r²SCAN's bands with spin–orbit coupling", "program": "The DFT code and BoltzTraP2 26.3.1", "known_error": "In our tests on six undoped semimetals at 300 K, it had the wrong sign in four, and missed the measured coefficients by 9 to 177 μV/K. In later tests with the DFT code on ScAs and WSi₂, whose bands overlap by over 1 eV, it had the right signs, and missed their small coefficients by up to 7 μV/K. Our only test on a doped crystal whose bands overlap by over 0.1 eV in r²SCAN was Cu₃SbSe₄, which is really a semiconductor, and there it missed measured coefficients by up to 340 μV/K."}, "notes": ["BoltzTraP2 interpolated the bands from 489 k-points that symmetry leaves distinct, and misses further points near the edges by about 1 meV.", "Each mass is that of one parabolic band with as many holes and the same conductivity or Seebeck coefficient. Those are of the holes alone, and count the undoped crystal's own among them.", "While one sign of carrier conducts, the coefficient depends on how the relaxation time changes with energy, and not on its length. The second set of values has scattering in proportion to the density of states, which in doped crystals missed measurements by more, nearly always falling short, and sometimes had the wrong sign. Among undoped semimetals it had the measured sign in CoSi, NbP, NbAs, TaAs and ScAs, but on r²SCAN's bands not in Fe₂VAl.", "Doping only moves the Fermi level in the static crystal's bands, which is crude at 10²¹ per cm³. Phonon drag and polarons are left out, and whether the crystal can be so doped or so heated isn't calculated."], "caution": "Some of these results are doubtful; see the notes after them.", "structure": {"cell": {"a": 5.825}, "sites": [["Y", "4a", 0, 0, 0], ["As", "4b", 0.5, 0.5, 0.5]], "relaxed_in": "r²SCAN", "starting_structure": "a measured one from the Crystallography Open Database"}, "values": {"net_doping_per_cm3": [1e+18, 1e+19, 1e+20, 1e+21], "seebeck_coefficient_microvolt_per_K": {"300 K": [-10, -10, -8, 18], "600 K": [-18, -17, -14, 32], "900 K": [-23, -22, -17, 41]}, "seebeck_coefficient_with_scattering_by_density_of_states_microvolt_per_K": {"300 K": [-8, -8, -7, 4], "600 K": [-14, -13, -11, 7], "900 K": [-16, -16, -14, 7]}, "conductivity_over_relaxation_time_1e18_per_ohm_m_s": {"300 K": [60, 60, 58, 74], "600 K": [62, 62, 60, 75], "900 K": [65, 65, 63, 77]}, "undoped_seebeck_coefficient_microvolt_per_K": {"300 K": -10, "600 K": -18, "900 K": -23}, "undoped_seebeck_coefficient_with_scattering_by_density_of_states_microvolt_per_K": {"300 K": -8, "600 K": -14, "900 K": -16}, "undoped_conductivity_over_relaxation_time_1e18_per_ohm_m_s": {"300 K": 60, "600 K": 62, "900 K": 65}, "undoped_carriers_of_each_sign_per_cm3": {"300 K": 2.5e+20, "600 K": 2.7e+20, "900 K": 3e+20}, "fermi_level_below_the_valence_band_top_eV": {"300 K": [0.41, 0.41, 0.44, 0.74], "600 K": [0.41, 0.42, 0.45, 0.73], "900 K": [0.41, 0.42, 0.45, 0.72]}, "conductivity_mass_in_electron_masses": {"300 K": [0.29, 0.29, 0.3, 0.38], "600 K": [0.3, 0.3, 0.3, 0.39], "900 K": [0.31, 0.31, 0.32, 0.39]}, "seebeck_mass_in_electron_masses": {"300 K": [0.42, 0.42, 0.45, 0.63], "600 K": [0.43, 0.43, 0.45, 0.63], "900 K": [0.45, 0.45, 0.47, 0.65]}, "highest_power_factor_over_relaxation_time_1e10_W_per_m_K2_s": {"300 K": 2.4, "600 K": 7.5, "900 K": 13}, "doping_at_that_power_factor_per_cm3": {"300 K": 1e+21, "600 K": 1e+21, "900 K": 1e+21}, "seebeck_coefficient_at_that_power_factor_microvolt_per_K": {"300 K": 18, "600 K": 32, "900 K": 41}, "overlap_of_these_bands_eV": 0.68}, "ground_state": {"method": "r²SCAN", "program": "dft", "energy_above_hull_meV_per_atom": 0, "magnetic_order": "none"}, "notes_on_the_results": {"notes": ["The undoped crystal's own electrons and holes change the coefficient by 10 μV/K or more up to 10²⁰ per cm³ at 300 K, up to 10²⁰ at 600 K and up to 10²¹ at 900 K, and the second set's often at heavier doping and lower temperature too. Those values, of which some even have their sign reversed, hang on the overlap, and on giving electrons and holes the same relaxation time. r²SCAN can close a real gap. HSE06 gives these bands no gap.", "The bands have an overlap of 0.68 eV, against an overlap of 0.56 eV without spin–orbit coupling. A narrow gap or an overlap can change much with the method, and these results with it.", "Within 0.3 eV of their top, the valence bands have maxima at Γ (one valley, shared by 2 bands).", "If the real crystal has a gap, even HSE06 may leave it too narrow or closed, since the structure was relaxed without one, which can move the bonds that set it.", "The undoped values hang on the overlap, and the coefficient above all on the assumption that electrons and holes have the same relaxation time.", "The highest power factor is sought among the dopings of 10¹⁷ to 10²¹ per cm³ that give the coefficient the carriers' own sign, and leave the Fermi level within 0.5 eV of the overlap. At 300, 600 and 900 K it is still rising at one of those limits. At 300, 600 and 900 K its coefficient is under 100 μV/K in size, so the carriers' own conduction of heat would leave a poor thermoelectric."]}, "run_times": {"this_property": ["r²SCAN+SOC single point with band energies, 4 runs (2 atoms, 1,024 k-points): from 5 s (bands at 35 k-points) to 14 s (bands at 241 k-points) on 4 vCPUs (AMD EPYC), summing to 37 s.", "BoltzTraP2, band interpolation and Boltzmann transport (2 atoms, 5 bands, 489 irreducible k-points): 33 s on 4 vCPUs (AMD EPYC).", "BoltzTraP2, band interpolation and search for valleys (2 atoms, 5 bands, 489 irreducible k-points): 39 s on 4 vCPUs (AMD EPYC).", "Together these used 7.3 vCPU-minutes."]}}